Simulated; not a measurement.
{"step": "SiClI3* → SiI3* + Cl*", "face": "TaSi₂(10-12)", "about": "Part of a network of reactions for the thermal atomic layer deposition of TaSi2 on itself. The slab was cut from the crystal at rev-vdW-DF2's lattice (a = 4.800, c = 6.586 Å), and is 7.6 Å thick, with its lowest 52% of atoms held and Si outermost. In rev-vdW-DF2 it had the lowest surface energy of 24 endings of 6 low-index faces that aren't polar, each in its smallest cell, at chemical potentials midway between those of the film's equilibria with its two neighbouring solids. In rev-vdW-DF2's tests of this slab with Cl, CO and an adatom, a finer k-mesh than the energies' moved an energy of adsorption by up to 0.009 eV (0.6%), a wider cell (where the site was the same) by 0.01 eV (0.7%), and more held layers by 0.06 eV (3.8%), where the percentages are of those energies' mean size.", "method": "Plane-wave PAW DFT in our DFT code. rev-vdW-DF2 made the structures and vibrations, from starts that learned potentials proposed, and r²SCAN+rVV10, optB88-vdW and RPBE are single points on those structures. optB88-vdW is close kin to rev-vdW-DF2, so their agreement shows little, and RPBE has no dispersion, so it binds large fragments too weakly. A star marks what is adsorbed. Each fragment is alone in its cell on a clean face, where a film that grows is crowded and rough. Energies are electronic, with no zero-point energy unless they say so. The slab is Ta27Si60, with its lowest 45 atoms held, in a cell of 1.53 nm² by 27.5 Å, with a dipole correction. Its k-mesh is 2×2 shifted for structures and 3×3 shifted for energies, which are extrapolated from a Gaussian smearing of 0.2 eV. Each energy had a search for lower electronic states. rev-vdW-DF2's also tested for a magnet, and the other methods have spin only where it found one. Wavenumbers are with the slab held still, so by the reduced mass the stretch of a bond to one of its atoms is too low, by up to about half where that atom is much the lighter. Reactants and products are each at their lowest found, and apart, from runs that aren't among those timed here. For a metal complex that any cycle doses, a whole silane, H2, O2, O3 and N2O, that is only among the forms in which it lands from the gas. Free molecules and solids were relaxed in rev-vdW-DF2 too, in cells and meshes of their own, and each method has one cutoff for them and the slab. Atoms count as bonded within 1.22 times the sum of their covalent radii plus 0.1 Å, and hollows of different stacking aren't told apart.", "search": "The learned potential PET-MAD began 36 scans and 80 guesses with the bonds half made, and refined the lowest. Another learned potential climbed from 32 copies of the lowest tops. DFT tried 3 of the lowest paths, and a lower one may exist. Moves between sites and conformers are taken to be faster than the step. One calculator jumped between all these structures, which is the likely cause of any warning on its trajectory's energy.", "known_errors": ["Against 15 barriers of small molecules on Ru, Rh, Ir and NiAl, derived from measurements (three are those of functionals that match molecular beams, one of them RPBE), the mean absolute error was 0.41 eV (46% of the mean size) in rev-vdW-DF2, 0.50 (55%) in r²SCAN+rVV10, 0.35 (39%) in optB88-vdW and 0.16 (18%) in RPBE. On average rev-vdW-DF2 put the 7 from the gas 0.56 eV (77%) too low, the 5 splittings on the surface 0.29 eV (31%) too low and the 3 recombinations 0.28 eV (22%) too high. In rev-vdW-DF2, 29 differences between them of over 0.2 eV (0.87 on average) were 58% off, and 86% had the right sign. So rev-vdW-DF2 missed our pass mark (0.2 eV and 25%, with differences under 50% off and 85% right in sign). RPBE met it. Trends between faces are barely tested. No measured case had a halogen, a precursor or a large ligand, or was on Mo or a silicide.", "A random 162 steps were searched again on PET-MAD alone, about three times as hard and from another seed. In rev-vdW-DF2 its top was over 0.1 eV lower (about 14% of a typical barrier) in 24, and that much higher in 11. Only 10 of the lower ones were converged saddles that lead to the products, and those were at most 0.5 eV lower.", "As a test of the program alone, VASP made r²SCAN+rVV10 single points on the same structures for 1099 steps of smaller fragments without spin. Its barriers differed from our DFT code's by a mean 0.004 eV (0.6% of their mean size), and by at most 0.03."], "outcome": "On the lowest proposed path DFT couldn't converge this step's saddle, so the barrier is only an estimate, which may be too high or too low. The top is no stationary point: DFT relaxed it with its reacting coordinates held where PET-MAD's path was highest, and with springs on any other bond within the adsorbate that was about to part. Its distances from the slab were held too, as a first relaxation slid away from that point or was otherwise unsound. ", "reaction_energy_eV": {"rev-vdW-DF2": -1.41, "r²SCAN+rVV10": -1.43, "optB88-vdW": -1.32, "RPBE": -1.08, "range": "0.35 eV, 27% of their mean size (0.11 eV without RPBE)", "signs": "agree"}, "in_rev-vdW-DF2": {"apart": {"SiClI3*": "I to 1 Si and 1 Ta", "Cl*": "Cl to 1 Si and 1 Ta", "SiI3*": "Si to 1 Ta; I to 1 Si and 1 Ta"}, "at_the_top": {"bonds_to_the_slab_Å": {"I5–Ta(s)": [2.91], "I5–Si(s)": [2.91]}, "own_bonds_Å": {"Cl1–Si2": 2.07, "Si2–I3": 2.5, "Si2–I4": 2.5, "Si2–I5": 2.7}, "bader_charge_e": -0.27, "bader_charges_e": {"Cl1": -0.72, "Si2": 1.47, "I3": -0.38, "I4": -0.39, "I5": -0.24}, "work_function_eV": {"clean": 4.94, "with_it": 5.03}, "d_band_centre_of_the_bonded_atoms_when_clean_eV": 0.62, "largest_move_of_a_slab_atom_Å": 0.16, "wavenumbers_cm-1": "49i 6 27 31 36 40 57 62 77 112 116 144 310 352 497", "structure_Å": "Cl1 0.00 0.00 5.22; Si2 0.53 0.42 3.26; I3 0.55 2.91 3.12; I4 2.78 -0.60 2.93; I5 -1.27 -1.16 2.01; Ta(s) -0.28 -1.38 -0.72; Si(s) -2.66 -2.65 -0.06"}}, "notes": ["SiClI3* is taken as it lands from the gas, with no full bond from its Si to the slab. A form with one may be much lower, and may be the one in which it lands on another face.", "Past the top further bonds part, to give SiI2* + Cl* + I*, so the path doesn't end at the equation's products, and any backward rate follows only from detailed balance.", "In RPBE the reactant lies above the free molecule at this structure, so that method's rates here mean little."], "run_times": ["a search for a fragment's poses with the learned potential PET-MAD (92 atoms): 933 s on 16 vCPUs (AMD EPYC).", "a search for a step's saddles with the learned potential PET-MAD (92 atoms): 4,721 s on 16 vCPUs (AMD EPYC).", "rev-vdW-DF2 search for a saddle and its ends in our DFT code, with the learned potential PET-MAD choosing the steps (92 atoms): 6,120 s on 16 vCPUs (AMD EPYC).", "rev-vdW-DF2 relaxation of a slab in our DFT code (87 atoms): 36 s on 16 vCPUs (AMD EPYC).", "rev-vdW-DF2 single point on a slab in our DFT code, with a search for lower electronic states, 3 runs (87 to 92 atoms): 43 to 578 s each on 16 vCPUs (AMD EPYC).", "r²SCAN+rVV10 single point on a slab in our DFT code, with a search for lower electronic states, 2 runs (87 to 92 atoms): 290 to 309 s each on 16 vCPUs (AMD EPYC).", "optB88-vdW single point on a slab in our DFT code, with a search for lower electronic states, 2 runs (87 to 92 atoms): 106 to 119 s each on 16 vCPUs (AMD EPYC).", "RPBE single point on a slab in our DFT code, with a search for lower electronic states, 2 runs (87 to 92 atoms): 67 to 91 s each on 16 vCPUs (AMD EPYC, Intel Xeon).", "searches for saddles and their ends with a learned potential, and not DFT (92 atoms): 22 s on one shared H100.", "rev-vdW-DF2 relaxation of a held top in our DFT code, with the learned potential PET-MAD choosing the steps (92 atoms): 134 s on 16 vCPUs (AMD EPYC).", "rev-vdW-DF2 force constants of an adsorbate by finite differences in our DFT code (92 atoms): 613 s on 16 vCPUs (AMD EPYC)."]}